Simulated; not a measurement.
{"formula": "C10H6N2S2", "space_group": "C2/c", "property": "refractive index and optical absorption", "method": {"name": "r²SCAN+rVV10 by independent particles, moved to HSE06's gap, without excitons, local fields, phonons or spin–orbit coupling", "program": "dft", "known_error": "In our tests on three crystals of molecules or rare-gas atoms the refractive index was 6 to 9% too high, partly because their relaxed cells are denser than the measured ones."}, "notes": ["Local fields, which are strong in a molecule or a molecular ion, would lower the index most along its bonds, and can halve the birefringence.", "The onsets rest on HSE06's gap, which is too narrow in such crystals, and leave out excitons, which lower a real edge and so take back much of that error, or reverse it. In our two tests, that gap lay 0.3 and 0.4 eV above the measured edge of absorption.", "Coordinates of k are in the reciprocal axes of the conventional cell."], "caution": "The crystal's structure or ground state is in some doubt; see the notes after the results.", "structure": {"cell": {"a": 12.199, "b": 7.239, "c": 10.219, "beta": 106.91}, "sites": [["C", "8f", 0.0432, 0.0195, 0.2126], ["C", "8f", 0.0672, 0.1768, 0.1449], ["C", "8f", 0.1066, 0.1387, 0.7053], ["C", "8f", 0.1475, 0.1661, 0.0723], ["C", "8f", 0.1841, 0.1371, 0.6291], ["H", "8f", 0.0965, 0.2633, 0.7593], ["H", "8f", 0.1668, 0.2891, 0.0219], ["H", "8f", 0.2321, 0.261, 0.6211], ["N", "8f", 0.2044, 0.012, 0.0625], ["S", "8f", 0.0066, 0.3852, 0.353]], "relaxed_in": "r²SCAN+rVV10", "starting_structure": "a measured one from the Crystallography Open Database"}, "values": {"refractive_index_at_long_wavelengths": 1.98, "electronic_permittivity": 3.93, "refractive_index_at_589_nm": 2.07, "refractive_index_at_589_nm_by_polarisation": {"at 52° from a": 1.71, "along b": 2.18, "at 35° from c": 2.26}, "birefringence_at_long_wavelengths": 0.48, "birefringence_at_589_nm": 0.55, "abbe_number": null, "onset_of_direct_absorption_at_1_per_μm_eV": 3.19, "onset_above_band_gap_eV": 0.68, "onset_of_direct_absorption_at_10_per_μm_eV": 3.88, "direct_absorption_at_589_nm_per_μm": 0, "efficiency_of_an_ideal_solar_cell_0.5_μm_thick_by_direct_absorption_percent": 3.4}, "ground_state": {"method": "r²SCAN+rVV10", "program": "dft", "energy_above_hull_meV_per_atom": 256, "magnetic_order": "none"}, "notes_on_the_results": {"notes": ["Every transition is moved up by 0.87 eV, which makes the least direct gap 2.70 eV, as in HSE06. The band gap in HSE06 is 2.51 eV, and without phonons nothing is absorbed between the two.", "The transition across r²SCAN+rVV10's least direct gap, at the zone-boundary point k = (1, 0, 0), is forbidden or nearly so: its Kane energy 2|p|²/m is under 0.01 eV. The first transition at that point whose mean Kane energy is 1 eV or more lies 1.60 eV higher.", "Direct absorption that is under 1 per μm, but can still matter in a thick piece, begins at the least direct gap of 2.70 eV.", "Some polarisation reaches 1 per μm at 2.96 eV, and at 3.70 eV all of them do, a spread of 0.74 eV. The first polarisation lies along b and the last at 3° from a, 90° apart.", "Up to 10 eV, the mean ε₂, smoothed by 0.1 eV, has peaks of 3.1 at 4.6 eV, 4.1 at 5.7 eV and 4.5 at 6.3 eV.", "The mean index rises by 0.0745 from 656 to 486 nm, for an Abbe number of 14.3, which doesn't count, since the crystal absorbs at or near those wavelengths.", "Sunlight (AM1.5G) offers 6.0 mA/cm² above the band gap of 2.51 eV, of which a film 500 nm thick on a mirror, with no reflection at its front, absorbs 1.7 by direct transitions. With only the radiative loss of a perfect absorber with that gap, a film's efficiency would be 3.4%.", "The remaining notes are on the crystal's structure and ground state.", "In our tests on crystals of molecules, so narrow a gap in r²SCAN+rVV10 was typically 25 to 40% narrower than HSE06's, which may itself be too narrow."]}, "run_times": {"this_property": ["HSE06 single point with band energies (40 atoms, 30 k-points, bands at 5 k-points): 21 s on 16 vCPUs (AMD EPYC).", "r²SCAN+rVV10 single point with independent-particle optics (40 atoms, 48 k-points, 170 bands, k·p interpolation between the k-points): 33 s on 16 vCPUs (AMD EPYC).", "r²SCAN+rVV10 single point with independent-particle optics (40 atoms, 48 k-points, 1 k-point for the optics, 53 empty bands): 18 s on 16 vCPUs (AMD EPYC).", "Together these used 19 vCPU-minutes."]}}